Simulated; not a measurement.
{"series": "infrared bands: on several surfaces: SiMe₂(NMe₂)₂ binds at X–H and loses NMe₂ as HNMe₂", "what_changes": "the surface", "about": "These values are gathered from the members' own records, and the series may have further members that aren't given here. A pair of members is compared in the methods that have both. The methods disagree on it if two put it in opposite orders, each by more than any stated margin, and it's otherwise too close to tell if one is within that margin. Signs are counted likewise. A percentage is null where the mean size is within the margin. Agreement between methods doesn't show that they're right.", "quantities": [{"quantity": "the harmonic wavenumber of the mean C–H stretch of CH₃ on N, after the step, in cm⁻¹", "methods_and_checks": ["Plane-wave PAW DFT on slabs in VASP 6.6.1, with each method's force constants at its own minimum, for the atoms around the named group alone. In the quantity's name, M stands for an added group's central atom, A for one of the face's own atoms other than C, N, O or a chalcogen, and Hal for a halogen. A mean is over r²SCAN+rVV10's modes of that motion, by our code's assignment, whatever their phase or intensity, so neither it nor a highest mode need be where a member's band peaks. The other methods' modes are matched to those. Anharmonicity, which these values lack, lowers a stretch of H by about 4%, or more if it's hydrogen-bonded. Against 27 measured bands of groups on oxides and nitrides, mostly as powders or films, r²SCAN+rVV10's wavenumbers (with anharmonicity for stretches of H, and otherwise harmonic) are a median 1.5% off, or 27 cm⁻¹, with 11 too high. 25 are within 6%, and the worst is 9% off. Of 24 differences of 20 cm⁻¹ or more between like bands, 19 have the right sign, and their median error is 60%. 2 more measured bands couldn't be matched with a calculated one. 1 hadn't finished, and couldn't turn the verdict. That missed our marks, which were a median of 2.5%, nine in ten within 6%, four signs in five, and differences to 50%."], "members": [{"member": "hydroxylated monoclinic HfO₂(-111), with 2.3 terminal OH and 2.3 bridging OH per nm²", "r²SCAN+rVV10": 3063.0, "rev-vdW-DF2": 2981.0, "PBEsol": 2987.0}, {"member": "hydroxylated α-Al₂O₃(0001), with 15.3 bridging OH per nm²", "r²SCAN+rVV10": 3013.0, "rev-vdW-DF2": 2927.0, "PBEsol": 2940.0}, {"member": "α-cristobalite SiO₂(101) with 4.9 single silanols per nm²", "r²SCAN+rVV10": 3042.0, "rev-vdW-DF2": 2961.0, "PBEsol": 2974.0}, {"member": "β-Si₃N₄(0001) with 6.0 NH₂ and 6.0 NH per nm²", "r²SCAN+rVV10": 3003.0, "rev-vdW-DF2": 2921.0, "PBEsol": 2920.0}], "agreement": {"margin": 10.0, "all methods": {"on_each_member's_sign": {"agree": 4, "disagree": 0}, "on_each_pair's_order": {"agree": 5, "disagree": 0, "too_close_to_tell": 1}}, "rev-vdW-DF2 against r²SCAN+rVV10": {"on_each_member's_sign": {"agree": 4, "disagree": 0}, "on_each_pair's_order": {"agree": 5, "disagree": 0, "too_close_to_tell": 1}, "mean_difference": -82.8, "mean_absolute_difference_as_percent_of_the_mean_size": 2.7, "mean_absolute_difference_in_changes_between_members_as_percent_of_their_mean_size": 7.2}, "PBEsol against r²SCAN+rVV10": {"on_each_member's_sign": {"agree": 4, "disagree": 0}, "on_each_pair's_order": {"agree": 5, "disagree": 0, "too_close_to_tell": 1}, "mean_difference": -75.0, "mean_absolute_difference_as_percent_of_the_mean_size": 2.5, "mean_absolute_difference_in_changes_between_members_as_percent_of_their_mean_size": 23.0}}}, {"quantity": "the harmonic wavenumber of the mean C–H stretch of CH₃ on M, after the step, in cm⁻¹", "methods_and_checks": ["Plane-wave PAW DFT on slabs in VASP 6.6.1, with each method's force constants at its own minimum, for the atoms around the named group alone. In the quantity's name, M stands for an added group's central atom, A for one of the face's own atoms other than C, N, O or a chalcogen, and Hal for a halogen. A mean is over r²SCAN+rVV10's modes of that motion, by our code's assignment, whatever their phase or intensity, so neither it nor a highest mode need be where a member's band peaks. The other methods' modes are matched to those. Anharmonicity, which these values lack, lowers a stretch of H by about 4%, or more if it's hydrogen-bonded. Against 27 measured bands of groups on oxides and nitrides, mostly as powders or films, r²SCAN+rVV10's wavenumbers (with anharmonicity for stretches of H, and otherwise harmonic) are a median 1.5% off, or 27 cm⁻¹, with 11 too high. 25 are within 6%, and the worst is 9% off. Of 24 differences of 20 cm⁻¹ or more between like bands, 19 have the right sign, and their median error is 60%. 2 more measured bands couldn't be matched with a calculated one. 1 hadn't finished, and couldn't turn the verdict. That missed our marks, which were a median of 2.5%, nine in ten within 6%, four signs in five, and differences to 50%."], "members": [{"member": "hydroxylated monoclinic HfO₂(-111), with 2.3 terminal OH and 2.3 bridging OH per nm²", "note": "Here it's the mean C–H stretch of CH₃ on Si.", "r²SCAN+rVV10": 3053.0, "rev-vdW-DF2": 2975.0, "PBEsol": 2985.0}, {"member": "hydroxylated α-Al₂O₃(0001), with 15.3 bridging OH per nm²", "note": "Here it's the mean C–H stretch of CH₃ on Si.", "r²SCAN+rVV10": 3063.0, "rev-vdW-DF2": 2979.0, "PBEsol": 2999.0}, {"member": "α-cristobalite SiO₂(101) with 4.9 single silanols per nm²", "note": "Here it's the mean C–H stretch of CH₃ on Si.", "r²SCAN+rVV10": 3072.0, "rev-vdW-DF2": 2990.0, "PBEsol": 3011.0}, {"member": "β-Si₃N₄(0001) with 6.0 NH₂ and 6.0 NH per nm²", "note": "Here it's the mean C–H stretch of CH₃ on Si.", "r²SCAN+rVV10": 3056.0, "rev-vdW-DF2": 2977.0, "PBEsol": 2996.0}], "agreement": {"margin": 10.0, "all methods": {"on_each_member's_sign": {"agree": 4, "disagree": 0}, "on_each_pair's_order": {"agree": 2, "disagree": 0, "too_close_to_tell": 4}}, "rev-vdW-DF2 against r²SCAN+rVV10": {"on_each_member's_sign": {"agree": 4, "disagree": 0}, "on_each_pair's_order": {"agree": 2, "disagree": 0, "too_close_to_tell": 4}, "mean_difference": -80.8, "mean_absolute_difference_as_percent_of_the_mean_size": 2.6, "mean_absolute_difference_in_changes_between_members_as_percent_of_their_mean_size": 32.8}, "PBEsol against r²SCAN+rVV10": {"on_each_member's_sign": {"agree": 4, "disagree": 0}, "on_each_pair's_order": {"agree": 2, "disagree": 0, "too_close_to_tell": 4}, "mean_difference": -63.2, "mean_absolute_difference_as_percent_of_the_mean_size": 2.1, "mean_absolute_difference_in_changes_between_members_as_percent_of_their_mean_size": 42.2}}}, {"quantity": "the harmonic wavenumber of the mean umbrella of CH₃ on N, after the step, in cm⁻¹", "methods_and_checks": ["Plane-wave PAW DFT on slabs in VASP 6.6.1, with each method's force constants at its own minimum, for the atoms around the named group alone. In the quantity's name, M stands for an added group's central atom, A for one of the face's own atoms other than C, N, O or a chalcogen, and Hal for a halogen. A mean is over r²SCAN+rVV10's modes of that motion, by our code's assignment, whatever their phase or intensity, so neither it nor a highest mode need be where a member's band peaks. The other methods' modes are matched to those. Anharmonicity, which these values lack, lowers a stretch of H by about 4%, or more if it's hydrogen-bonded. Against 27 measured bands of groups on oxides and nitrides, mostly as powders or films, r²SCAN+rVV10's wavenumbers (with anharmonicity for stretches of H, and otherwise harmonic) are a median 1.5% off, or 27 cm⁻¹, with 11 too high. 25 are within 6%, and the worst is 9% off. Of 24 differences of 20 cm⁻¹ or more between like bands, 19 have the right sign, and their median error is 60%. 2 more measured bands couldn't be matched with a calculated one. 1 hadn't finished, and couldn't turn the verdict. That missed our marks, which were a median of 2.5%, nine in ten within 6%, four signs in five, and differences to 50%."], "members": [{"member": "hydroxylated monoclinic HfO₂(-111), with 2.3 terminal OH and 2.3 bridging OH per nm²", "r²SCAN+rVV10": 1437.0, "rev-vdW-DF2": 1398.0, "PBEsol": 1372.0}, {"member": "hydroxylated α-Al₂O₃(0001), with 15.3 bridging OH per nm²", "r²SCAN+rVV10": 1438.0, "rev-vdW-DF2": 1398.0, "PBEsol": 1374.0}, {"member": "α-cristobalite SiO₂(101) with 4.9 single silanols per nm²", "r²SCAN+rVV10": 1448.0, "rev-vdW-DF2": 1410.0, "PBEsol": 1383.0}, {"member": "β-Si₃N₄(0001) with 6.0 NH₂ and 6.0 NH per nm²", "r²SCAN+rVV10": 1439.0, "rev-vdW-DF2": 1401.0, "PBEsol": 1375.0}], "agreement": {"margin": 10.0, "all methods": {"on_each_member's_sign": {"agree": 4, "disagree": 0}, "on_each_pair's_order": {"agree": 1, "disagree": 0, "too_close_to_tell": 5}}, "rev-vdW-DF2 against r²SCAN+rVV10": {"on_each_member's_sign": {"agree": 4, "disagree": 0}, "on_each_pair's_order": {"agree": 1, "disagree": 0, "too_close_to_tell": 5}, "mean_difference": -38.8, "mean_absolute_difference_as_percent_of_the_mean_size": 2.7, "mean_absolute_difference_in_changes_between_members_as_percent_of_their_mean_size": null}, "PBEsol against r²SCAN+rVV10": {"on_each_member's_sign": {"agree": 4, "disagree": 0}, "on_each_pair's_order": {"agree": 1, "disagree": 0, "too_close_to_tell": 5}, "mean_difference": -64.5, "mean_absolute_difference_as_percent_of_the_mean_size": 4.5, "mean_absolute_difference_in_changes_between_members_as_percent_of_their_mean_size": null}}}, {"quantity": "the harmonic wavenumber of the mean umbrella of CH₃ on M, after the step, in cm⁻¹", "methods_and_checks": ["Plane-wave PAW DFT on slabs in VASP 6.6.1, with each method's force constants at its own minimum, for the atoms around the named group alone. In the quantity's name, M stands for an added group's central atom, A for one of the face's own atoms other than C, N, O or a chalcogen, and Hal for a halogen. A mean is over r²SCAN+rVV10's modes of that motion, by our code's assignment, whatever their phase or intensity, so neither it nor a highest mode need be where a member's band peaks. The other methods' modes are matched to those. Anharmonicity, which these values lack, lowers a stretch of H by about 4%, or more if it's hydrogen-bonded. Against 27 measured bands of groups on oxides and nitrides, mostly as powders or films, r²SCAN+rVV10's wavenumbers (with anharmonicity for stretches of H, and otherwise harmonic) are a median 1.5% off, or 27 cm⁻¹, with 11 too high. 25 are within 6%, and the worst is 9% off. Of 24 differences of 20 cm⁻¹ or more between like bands, 19 have the right sign, and their median error is 60%. 2 more measured bands couldn't be matched with a calculated one. 1 hadn't finished, and couldn't turn the verdict. That missed our marks, which were a median of 2.5%, nine in ten within 6%, four signs in five, and differences to 50%."], "members": [{"member": "hydroxylated monoclinic HfO₂(-111), with 2.3 terminal OH and 2.3 bridging OH per nm²", "note": "Here it's the mean umbrella of CH₃ on Si.", "r²SCAN+rVV10": 1261.0, "rev-vdW-DF2": 1233.0, "PBEsol": 1203.0}, {"member": "hydroxylated α-Al₂O₃(0001), with 15.3 bridging OH per nm²", "note": "Here it's the mean umbrella of CH₃ on Si.", "r²SCAN+rVV10": 1248.0, "rev-vdW-DF2": 1219.0, "PBEsol": 1189.0}, {"member": "α-cristobalite SiO₂(101) with 4.9 single silanols per nm²", "note": "Here it's the mean umbrella of CH₃ on Si.", "r²SCAN+rVV10": 1276.0, "rev-vdW-DF2": 1248.0, "PBEsol": 1239.0}, {"member": "β-Si₃N₄(0001) with 6.0 NH₂ and 6.0 NH per nm²", "note": "Here it's the mean umbrella of CH₃ on Si.", "r²SCAN+rVV10": 1263.0, "rev-vdW-DF2": 1234.0, "PBEsol": 1205.0}], "agreement": {"margin": 10.0, "all methods": {"on_each_member's_sign": {"agree": 4, "disagree": 0}, "on_each_pair's_order": {"agree": 5, "disagree": 0, "too_close_to_tell": 1}}, "rev-vdW-DF2 against r²SCAN+rVV10": {"on_each_member's_sign": {"agree": 4, "disagree": 0}, "on_each_pair's_order": {"agree": 5, "disagree": 0, "too_close_to_tell": 1}, "mean_difference": -28.5, "mean_absolute_difference_as_percent_of_the_mean_size": 2.3, "mean_absolute_difference_in_changes_between_members_as_percent_of_their_mean_size": 4.7}, "PBEsol against r²SCAN+rVV10": {"on_each_member's_sign": {"agree": 4, "disagree": 0}, "on_each_pair's_order": {"agree": 5, "disagree": 0, "too_close_to_tell": 1}, "mean_difference": -53.0, "mean_absolute_difference_as_percent_of_the_mean_size": 4.2, "mean_absolute_difference_in_changes_between_members_as_percent_of_their_mean_size": 76.7}}}, {"quantity": "the harmonic wavenumber of the highest heavy-atom stretch of O on A and M, after the step, in cm⁻¹", "methods_and_checks": ["Plane-wave PAW DFT on slabs in VASP 6.6.1, with each method's force constants at its own minimum, for the atoms around the named group alone. In the quantity's name, M stands for an added group's central atom, A for one of the face's own atoms other than C, N, O or a chalcogen, and Hal for a halogen. A mean is over r²SCAN+rVV10's modes of that motion, by our code's assignment, whatever their phase or intensity, so neither it nor a highest mode need be where a member's band peaks. The other methods' modes are matched to those. Anharmonicity, which these values lack, lowers a stretch of H by about 4%, or more if it's hydrogen-bonded. Against 27 measured bands of groups on oxides and nitrides, mostly as powders or films, r²SCAN+rVV10's wavenumbers (with anharmonicity for stretches of H, and otherwise harmonic) are a median 1.5% off, or 27 cm⁻¹, with 11 too high. 25 are within 6%, and the worst is 9% off. Of 24 differences of 20 cm⁻¹ or more between like bands, 19 have the right sign, and their median error is 60%. 2 more measured bands couldn't be matched with a calculated one. 1 hadn't finished, and couldn't turn the verdict. That missed our marks, which were a median of 2.5%, nine in ten within 6%, four signs in five, and differences to 50%."], "members": [{"member": "hydroxylated monoclinic HfO₂(-111), with 2.3 terminal OH and 2.3 bridging OH per nm²", "note": "Here it's the highest heavy-atom stretch of O on Hf and Si.", "r²SCAN+rVV10": 955.0, "rev-vdW-DF2": 916.0, "PBEsol": 922.0}, {"member": "α-cristobalite SiO₂(101) with 4.9 single silanols per nm²", "note": "Here it's the highest heavy-atom stretch of O on two Si.", "r²SCAN+rVV10": 1107.0, "rev-vdW-DF2": 1069.0, "PBEsol": 1082.0}], "agreement": {"margin": 10.0, "all methods": {"on_each_member's_sign": {"agree": 2, "disagree": 0}, "on_each_pair's_order": {"agree": 1, "disagree": 0}}, "rev-vdW-DF2 against r²SCAN+rVV10": {"on_each_member's_sign": {"agree": 2, "disagree": 0}, "on_each_pair's_order": {"agree": 1, "disagree": 0}, "mean_difference": -38.5, "mean_absolute_difference_as_percent_of_the_mean_size": 3.7, "mean_absolute_difference_in_changes_between_members_as_percent_of_their_mean_size": 0.7}, "PBEsol against r²SCAN+rVV10": {"on_each_member's_sign": {"agree": 2, "disagree": 0}, "on_each_pair's_order": {"agree": 1, "disagree": 0}, "mean_difference": -29.0, "mean_absolute_difference_as_percent_of_the_mean_size": 2.8, "mean_absolute_difference_in_changes_between_members_as_percent_of_their_mean_size": 5.3}}}, {"quantity": "the harmonic wavenumber of the highest heavy-atom stretch of CH₃ on N, after the step, in cm⁻¹", "methods_and_checks": ["Plane-wave PAW DFT on slabs in VASP 6.6.1, with each method's force constants at its own minimum, for the atoms around the named group alone. In the quantity's name, M stands for an added group's central atom, A for one of the face's own atoms other than C, N, O or a chalcogen, and Hal for a halogen. A mean is over r²SCAN+rVV10's modes of that motion, by our code's assignment, whatever their phase or intensity, so neither it nor a highest mode need be where a member's band peaks. The other methods' modes are matched to those. Anharmonicity, which these values lack, lowers a stretch of H by about 4%, or more if it's hydrogen-bonded. Against 27 measured bands of groups on oxides and nitrides, mostly as powders or films, r²SCAN+rVV10's wavenumbers (with anharmonicity for stretches of H, and otherwise harmonic) are a median 1.5% off, or 27 cm⁻¹, with 11 too high. 25 are within 6%, and the worst is 9% off. Of 24 differences of 20 cm⁻¹ or more between like bands, 19 have the right sign, and their median error is 60%. 2 more measured bands couldn't be matched with a calculated one. 1 hadn't finished, and couldn't turn the verdict. That missed our marks, which were a median of 2.5%, nine in ten within 6%, four signs in five, and differences to 50%."], "members": [{"member": "α-cristobalite SiO₂(101) with 4.9 single silanols per nm²", "r²SCAN+rVV10": 1152.0, "rev-vdW-DF2": 1123.0, "PBEsol": 1137.0}, {"member": "β-Si₃N₄(0001) with 6.0 NH₂ and 6.0 NH per nm²", "r²SCAN+rVV10": 1187.0, "rev-vdW-DF2": 1161.0, "PBEsol": 1190.0}], "agreement": {"margin": 10.0, "all methods": {"on_each_member's_sign": {"agree": 2, "disagree": 0}, "on_each_pair's_order": {"agree": 1, "disagree": 0}}, "rev-vdW-DF2 against r²SCAN+rVV10": {"on_each_member's_sign": {"agree": 2, "disagree": 0}, "on_each_pair's_order": {"agree": 1, "disagree": 0}, "mean_difference": -27.5, "mean_absolute_difference_as_percent_of_the_mean_size": 2.4, "mean_absolute_difference_in_changes_between_members_as_percent_of_their_mean_size": 8.6}, "PBEsol against r²SCAN+rVV10": {"on_each_member's_sign": {"agree": 2, "disagree": 0}, "on_each_pair's_order": {"agree": 1, "disagree": 0}, "mean_difference": -6.0, "mean_absolute_difference_as_percent_of_the_mean_size": 0.8, "mean_absolute_difference_in_changes_between_members_as_percent_of_their_mean_size": 51.4}}}]}